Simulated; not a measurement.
{"material": "Zr₅Si₃ on InGaAs₂(001)", "family": "semiconductors under one contact", "design": {"semiconductor": "InGaAs2", "face": "(001)", "contact": "Zr5Si3"}, "name": "Zr₅Si₃ on InGaAs₂(001)", "semiconductor": "InGaAs2", "semiconductor_face": "(001)", "contact": "Zr5Si3", "contact_structure": "Mn₅Si₃ type", "contact_space_group": "P6_3/mcm", "spin": "none, so any magnetic order is left out", "terminating_element": null, "segregated_element": null, "method": "Periodic cells of alternating semiconductor and contact, each with two interfaces and its own orientation of the contact, which takes the strain. The learned potential PET-MAD chose each cell's endings and arrangement. Our DFT code then relaxed all but the semiconductor's middle in r²SCAN (PAW, 480 eV). A barrier joins r²SCAN's Fermi level to the bulk's HSE06 band edges through the electrostatic potential in that middle, with spin–orbit coupling in the valence edge. It and the interface energy are means of the cell's two interfaces. The interface energy is against the bulk semiconductor and the strained contact, whose strain energy is the learned potential's, at the chemical potentials given, which are in the middle of any range that is left free, and against the pure element for any added atoms. That with no reservoir has each cell at the potentials that favour it least, of those that the two crystals allow with the difference between the two mixed elements held as given. A relaxation has settled once its forces are under 0.12 eV/Å and the next step promises under 0.03 eV, or once they are under 0.35 eV/Å and two steps have gained under 0.03 eV.", "check_against_measurements": {"summary": "The calculated electron barriers were compared with 84 published values, for cleanly laid metals and a few silicides on 16 semiconductors, and their difference between two semiconductors under one contact was 0.42 eV off (root mean square), or 0.38 eV without two partly finished cases. Diamond, SiC, GaN and ZnO were then set aside, as their barriers had been 0.6 to 1.2 eV off in separate checks of changing the contact, and on the other eleven it was 0.30 eV off, against 0.58 eV for predicting none, with barriers that were 0.16 eV too low on average, and nearly 0.4 eV on ZnS, ZnTe and CdTe. The difference between two contacts on one III–V crystal was worse than predicting none, and so was that between two nitrides or other such compounds on Si or Ge. On Ge, counting a later comparison, six of the seven contacts that were calculated under 0.35 eV measure 0.49 to 0.60. The ordered alloys, InAs, GaSb, AlSb, AlP, BP, BAs, BeTe, CdSe, the polar faces of CdS, compound contacts on any of these but Si and Ge, hole barriers, interface energies and the effect of changing the face are unchecked.", "properties": {"electron barrier": {"bar": "missed, with an error in a change of 0.42 eV, against a bar of 0.40 and 1.50 for predicting no change, once two partly finished cases are counted", "least_change_taken_as_resolved": "0.45 eV"}}, "failed": {"a barrier's change between two contacts on one III–V crystal": "an error in a change of 0.22 eV, against a bar of 0.40 and 0.17 for predicting no change", "a barrier's change between two nitrides or other such compounds on Si or Ge": "an error in a change of 0.36 eV, against a bar of 0.40 and 0.26 for predicting no change"}}, "notes": ["arsenic's chemical potential is against its layers as r²SCAN relaxed them, which lie much further apart than in grey arsenic", "every interface is clean and at 0 K; the search lets the outer 3 to 4 Å of each crystal mix, which for a reactive metal can take up most or all of the contact, as that may be only 11 Å thick", "the search is short and can miss the lowest arrangement, and the barriers have no image lowering or band bending", "the k-mesh is shifted to leave out the zone's centre, so states at a band's very edge aren't sampled; a negative barrier means that the Fermi level lies in the band, and its size is rough", "VASP supplied the band edges' small steps from the k-mesh to the true extrema, and the spin–orbit shift", "the two mixed elements' chemical potentials differ as the energies of formation of InAs and GaAs do, or as nearly as the contact allows", "InGaAs₂ is an ordered crystal, which stands for the alloy with equal parts"], "caution": "Some of these results are doubtful; see the notes after them.", "electron_barrier_eV": -0.16, "hole_barrier_eV": 0.67, "hse06_band_gap_eV": 0.52, "interface_energy_J_per_m2": 0.03, "interface_energy_with_no_reservoir_J_per_m2": 0.83, "values_are": "means over the cells", "cells_without_a_result": 0, "barrier_standard_error_eV": 0.11, "barrier_standard_error_is": "from the difference between a cell's two interfaces", "chemical_potentials_against_the_elements_eV": {"In": -0.36, "Ga": -0.49, "As": -0.36, "Zr": -0.7, "Si": -1.17}, "cells": [{"contact_face": "(11-21)", "contact_strains_percent": [-4.2, -5.1], "area_angstrom2": 86.3, "formula": "As45Ga20In20Si24Zr50", "electron_barrier_eV": -0.17, "hole_barrier_eV": 0.69, "interface_energy_J_per_m2": -0.07, "rough_electron_barriers_at_the_semiconductors_upper_and_lower_faces_from_the_field_in_its_middle_eV": [-0.07, -0.28], "k_mesh": [4, 4, 1], "largest_force_eV_per_angstrom": 0.092, "relaxation_settled": true, "thickest_mixed_layer_angstrom": 2.6, "contact_atoms": 74, "contact_atoms_over_3.6_angstrom_from_the_semiconductors": 47, "structure_from_the_learned_potential": {"lattice_angstrom": [[4.154, 8.308, 0.0], [-8.308, 4.154, 0.0], [2.933, -1.696, 40.494]], "species": ["Si", "Si", "Si", "Zr", "Zr", "Si", "Si", "Si", "Zr", "Zr", "Zr", "Zr", "Zr", "As", "Zr", "Zr", "Zr", "As", "As", "As", "As", "In", "Zr", "In", "In", "In", "In", "As", "As", "As", "As", "As", "Ga", "Ga", "Ga", "Ga", "Ga", "As", "As", "As", "As", "As", "In", "In", "In", "In", "In", "As", "As", "As", "As", "As", "Ga", "Ga", "Ga", "Ga", "Ga", "As", "As", "As", "As", "As", "In", "In", "In", "In", "In", "As", "As", "As", "As", "As", "Ga", "Ga", "Ga", "Ga", "Ga", "As", "As", "As", "As", "As", "In", "In", "In", "In", "In", "As", "As", "As", "As", "As", "Ga", "Ga", "Ga", "Zr", "Ga", "As", "Ga", "As", "As", "As", "As", "Zr", "Zr", "Zr", "Zr", "Zr", "Zr", "Zr", "Zr", "Si", "Si", "Si", "Si", "Zr", "Zr", "Si", "Si", "Zr", "Zr", "Zr", "Zr", "Zr", "Zr", "Zr", "Zr", "Si", "Si", "Si", "Zr", "Zr", "Si", "Si", "Si", "Zr", "Zr", "Zr", "Zr", "Zr", "Zr", "Zr", "Zr", "Si", "Si", "Si", "Zr", "Zr", "Si", "Si", "Si", "Zr", "Zr", "Zr", "Zr", "Zr", "Zr", "Zr", "Zr"], "cartesian_positions_angstrom": [[1.56, 7.421, -15.48], [-5.853, 4.95, -15.418], [-3.305, 9.65, -15.18], [-0.733, 8.751, -15.234], [-4.825, 7.392, -15.158], [-2.261, 6.515, -15.038], [-3.916, 3.087, -14.982], [1.13, 4.732, -14.973], [-1.381, 3.877, -15.055], [-2.272, 1.346, -13.547], [2.983, 5.964, -13.457], [-1.953, 11.181, -13.407], [0.955, 2.438, -13.423], [4.079, 8.337, -13.154], [-0.279, 6.238, -13.209], [-3.687, 5.114, -13.145], [-2.752, 8.18, -12.815], [-0.322, 8.948, -12.491], [-5.185, 7.59, -12.295], [-1.325, 3.714, -12.27], [-5.399, 4.123, -11.136], [1.78, 6.591, -10.712], [-8.01, 4.015, -10.518], [-2.252, 1.638, -10.416], [-2.215, 6.502, -10.366], [-2.123, 9.642, -10.205], [-6.149, 6.482, -10.074], [-4.346, 10.403, -8.722], [-0.094, 2.009, -8.711], [-0.053, 6.252, -8.807], [-0.03, 10.337, -8.697], [-4.089, 6.292, -8.526], [-4.171, 4.128, -7.298], [-4.136, 8.335, -7.195], [-0.002, -0.041, -7.234], [-0.01, 4.231, -7.361], [0.034, 8.276, -7.332], [-6.223, 4.147, -5.922], [2.047, 4.161, -5.946], [2.07, 8.302, -5.926], [-2.07, 4.143, -5.963], [-2.03, 8.327, -5.922], [-2.077, 10.385, -4.323], [-6.231, 6.231, -4.323], [2.077, 6.231, -4.323], [-2.077, 2.077, -4.323], [-2.077, 6.231, -4.323], [-4.154, 2.077, -2.726], [-4.154, 6.231, -2.726], [-4.154, 10.385, -2.726], [0.0, 2.077, -2.726], [0.0, 6.231, -2.726], [-4.154, 4.154, -1.363], [-4.154, 8.308, -1.363], [0.0, 0.0, -1.363], [0.0, 4.154, -1.363], [0.0, 8.308, -1.363], [-6.231, 4.154, 0.0], [2.077, 4.154, 0.0], [2.077, 8.308, 0.0], [-2.077, 4.154, 0.0], [-2.077, 8.308, 0.0], [-2.077, 10.385, 1.597], [-6.231, 6.231, 1.597], [2.077, 6.231, 1.597], [-2.077, 2.077, 1.597], [-2.077, 6.231, 1.597], [-4.154, 2.077, 3.195], [-4.154, 6.231, 3.195], [-4.154, 10.385, 3.195], [0.0, 2.077, 3.195], [0.0, 6.231, 3.195], [-4.154, 4.154, 4.557], [-4.154, 8.308, 4.557], [0.0, 0.0, 4.557], [0.0, 4.154, 4.557], [0.0, 8.308, 4.557], [-6.223, 4.152, 5.857], [2.118, 4.249, 5.963], [2.082, 8.236, 5.947], [-2.093, 4.167, 5.955], [-2.12, 8.206, 5.965], [-6.075, 6.238, 7.386], [-2.24, 10.377, 7.382], [-2.077, 2.033, 7.48], [-2.04, 6.161, 7.694], [2.004, 6.256, 7.728], [0.167, 2.4, 8.855], [-0.188, 9.978, 8.883], [-4.112, 11.006, 9.122], [-4.201, 5.823, 9.236], [-0.04, 6.243, 9.46], [-4.15, 3.576, 10.323], [-0.718, 8.399, 10.73], [0.17, 4.05, 10.717], [-0.235, 0.733, 10.849], [-3.574, 9.808, 11.142], [-2.093, 2.519, 11.232], [-4.244, 7.165, 11.256], [-1.314, 10.954, 12.36], [2.625, 7.116, 12.341], [-2.309, 5.578, 12.414], [-6.768, 6.106, 12.671], [0.163, 6.307, 12.601], [-2.324, 8.292, 13.157], [1.097, 9.353, 13.267], [-5.618, 8.558, 13.315], [-0.68, 3.304, 13.405], [-4.512, 5.015, 13.642], [-7.698, 3.806, 13.704], [-1.242, 10.609, 15.085], [-2.881, 3.144, 15.001], [-3.777, 9.693, 15.013], [-0.369, 7.952, 15.07], [0.689, 4.821, 15.109], [2.176, 7.066, 15.183], [-1.884, 5.749, 15.191], [-4.205, 7.086, 15.45], [-0.924, 1.21, 15.486], [-6.74, 6.28, 15.819], [-2.276, 8.38, 16.981], [0.883, 9.451, 16.976], [-5.516, 9.036, 16.907], [-1.063, 3.6, 16.898], [-4.27, 4.337, 16.969], [-3.385, 11.528, 16.967], [0.161, 6.354, 17.557], [-2.294, 5.75, 18.139], [2.483, 7.35, 18.126], [1.064, 3.636, 18.529], [-4.664, 7.034, 18.567], [-0.546, 1.485, 18.556], [-6.269, 4.859, 18.688], [-3.639, 9.479, 19.071], [-2.832, 2.834, 19.061], [-1.238, 10.55, 19.44], [-0.849, 4.365, 20.248], [2.16, 5.367, 20.248], [-3.984, 5.015, 20.253], [-4.034, 11.923, 20.248], [1.142, 8.424, 20.245], [-1.868, 7.417, 20.256], [-6.775, 6.39, 21.063], [-1.027, 1.656, 21.426], [-4.374, 7.452, 21.437], [-5.906, 3.776, 21.816], [-3.314, 2.991, 21.93], [-3.355, 9.901, 21.941], [-0.772, 9.14, 21.979], [-2.194, 5.437, 22.364], [2.591, 7.036, 22.356], [0.134, 6.424, 22.919], [-7.902, 4.325, 23.536], [-4.617, 5.382, 23.562], [1.383, 9.204, 23.586], [-2.523, 7.884, 23.594], [-5.745, 8.532, 23.525], [-0.597, 3.354, 23.525], [-1.277, 10.68, 24.531]]}, "structure_relaxed_in_r2scan": {"lattice_angstrom": [[4.154, 8.308, 0.0], [-8.308, 4.154, 0.0], [2.944, -1.689, 40.488]], "species": ["Si", "Si", "Si", "Zr", "Zr", "Si", "Si", "Si", "Zr", "Zr", "Zr", "Zr", "Zr", "As", "Zr", "Zr", "Zr", "As", "As", "As", "As", "In", "Zr", "In", "In", "In", "In", "As", "As", "As", "As", "As", "Ga", "Ga", "Ga", "Ga", "Ga", "As", "As", "As", "As", "As", "In", "In", "In", "In", "In", "As", "As", "As", "As", "As", "Ga", "Ga", "Ga", "Ga", "Ga", "As", "As", "As", "As", "As", "In", "In", "In", "In", "In", "As", "As", "As", "As", "As", "Ga", "Ga", "Ga", "Ga", "Ga", "As", "As", "As", "As", "As", "In", "In", "In", "In", "In", "As", "As", "As", "As", "As", "Ga", "Ga", "Ga", "Zr", "Ga", "As", "Ga", "As", "As", "As", "As", "Zr", "Zr", "Zr", "Zr", "Zr", "Zr", "Zr", "Zr", "Si", "Si", "Si", "Si", "Zr", "Zr", "Si", "Si", "Zr", "Zr", "Zr", "Zr", "Zr", "Zr", "Zr", "Zr", "Si", "Si", "Si", "Zr", "Zr", "Si", "Si", "Si", "Zr", "Zr", "Zr", "Zr", "Zr", "Zr", "Zr", "Zr", "Si", "Si", "Si", "Zr", "Zr", "Si", "Si", "Si", "Zr", "Zr", "Zr", "Zr", "Zr", "Zr", "Zr", "Zr"], "cartesian_positions_angstrom": [[1.553, 7.378, -15.437], [-5.857, 4.906, -15.393], [-3.309, 9.626, -15.165], [-0.734, 8.756, -15.233], [-4.862, 7.384, -15.172], [-2.282, 6.538, -15.066], [-3.932, 3.079, -14.983], [1.11, 4.754, -14.982], [-1.416, 3.925, -15.027], [-2.283, 1.327, -13.568], [2.984, 5.949, -13.42], [-1.96, 11.164, -13.378], [0.916, 2.481, -13.429], [4.074, 8.341, -13.173], [-0.294, 6.223, -13.209], [-3.71, 5.11, -13.151], [-2.758, 8.184, -12.792], [-0.308, 8.913, -12.471], [-5.196, 7.541, -12.314], [-1.338, 3.673, -12.247], [-5.354, 4.122, -11.136], [1.806, 6.595, -10.667], [-8.02, 3.975, -10.568], [-2.234, 1.609, -10.407], [-2.201, 6.539, -10.39], [-2.171, 9.654, -10.238], [-6.18, 6.45, -10.066], [-4.31, 10.436, -8.653], [-0.11, 2.011, -8.663], [-0.056, 6.255, -8.79], [-0.056, 10.335, -8.711], [-4.091, 6.288, -8.537], [-4.162, 4.121, -7.325], [-4.137, 8.327, -7.202], [0.02, -0.012, -7.207], [-0.005, 4.223, -7.362], [0.034, 8.288, -7.332], [-6.204, 4.149, -5.91], [2.048, 4.164, -5.936], [2.072, 8.303, -5.909], [-2.07, 4.146, -5.96], [-2.032, 8.326, -5.914], [-2.077, 10.385, -4.323], [-6.231, 6.231, -4.323], [2.077, 6.231, -4.323], [-2.077, 2.077, -4.323], [-2.077, 6.231, -4.323], [-4.154, 2.077, -2.726], [-4.154, 6.231, -2.726], [-4.154, 10.385, -2.726], [0.0, 2.077, -2.726], [0.0, 6.231, -2.726], [-4.154, 4.154, -1.363], [-4.154, 8.308, -1.363], [0.0, 0.0, -1.363], [0.0, 4.154, -1.363], [0.0, 8.308, -1.363], [-6.231, 4.154, 0.0], [2.077, 4.154, 0.0], [2.077, 8.308, 0.0], [-2.077, 4.154, 0.0], [-2.077, 8.308, 0.0], [-2.077, 10.385, 1.597], [-6.231, 6.231, 1.597], [2.077, 6.231, 1.597], [-2.077, 2.077, 1.597], [-2.077, 6.231, 1.597], [-4.154, 2.077, 3.195], [-4.154, 6.231, 3.195], [-4.154, 10.385, 3.195], [0.0, 2.077, 3.195], [0.0, 6.231, 3.195], [-4.154, 4.154, 4.557], [-4.154, 8.308, 4.557], [0.0, 0.0, 4.557], [0.0, 4.154, 4.557], [0.0, 8.308, 4.557], [-6.222, 4.161, 5.849], [2.116, 4.246, 5.956], [2.081, 8.238, 5.932], [-2.093, 4.182, 5.935], [-2.122, 8.219, 5.956], [-6.076, 6.236, 7.413], [-2.232, 10.396, 7.408], [-2.074, 2.048, 7.462], [-2.039, 6.168, 7.703], [2.025, 6.263, 7.739], [0.143, 2.382, 8.851], [-0.159, 9.966, 8.87], [-4.115, 11.01, 9.145], [-4.196, 5.82, 9.231], [-0.033, 6.278, 9.445], [-4.14, 3.572, 10.315], [-0.813, 8.401, 10.716], [0.183, 4.055, 10.689], [-0.235, 0.738, 10.904], [-3.578, 9.731, 11.125], [-2.105, 2.509, 11.243], [-4.199, 7.148, 11.271], [-1.309, 10.945, 12.336], [2.617, 7.115, 12.334], [-2.292, 5.57, 12.402], [-6.755, 6.099, 12.694], [0.18, 6.262, 12.592], [-2.325, 8.294, 13.165], [1.109, 9.337, 13.251], [-5.599, 8.591, 13.297], [-0.671, 3.301, 13.393], [-4.492, 5.014, 13.63], [-7.685, 3.774, 13.67], [-1.224, 10.558, 15.03], [-2.872, 3.118, 15.005], [-3.76, 9.691, 15.009], [-0.364, 7.935, 15.084], [0.682, 4.854, 15.087], [2.206, 7.076, 15.162], [-1.905, 5.727, 15.176], [-4.2, 7.129, 15.407], [-0.928, 1.254, 15.446], [-6.718, 6.278, 15.779], [-2.276, 8.376, 16.963], [0.91, 9.441, 16.963], [-5.536, 9.031, 16.876], [-1.024, 3.61, 16.877], [-4.284, 4.348, 16.933], [-3.387, 11.566, 16.931], [0.164, 6.359, 17.537], [-2.289, 5.736, 18.139], [2.498, 7.334, 18.139], [1.077, 3.628, 18.55], [-4.656, 7.043, 18.551], [-0.546, 1.492, 18.548], [-6.271, 4.879, 18.644], [-3.643, 9.499, 19.041], [-2.832, 2.852, 19.032], [-1.237, 10.558, 19.421], [-0.846, 4.362, 20.251], [2.169, 5.372, 20.248], [-4.006, 5.009, 20.242], [-4.002, 11.935, 20.242], [1.149, 8.432, 20.234], [-1.866, 7.419, 20.245], [-6.769, 6.384, 21.058], [-1.015, 1.638, 21.448], [-4.366, 7.432, 21.451], [-5.892, 3.75, 21.846], [-3.299, 2.993, 21.924], [-3.365, 9.895, 21.944], [-0.776, 9.167, 21.948], [-2.199, 5.448, 22.35], [2.593, 7.057, 22.344], [0.134, 6.428, 22.925], [-7.874, 4.31, 23.553], [-4.61, 5.352, 23.578], [1.357, 9.204, 23.601], [-2.494, 7.899, 23.604], [-5.758, 8.543, 23.519], [-0.605, 3.358, 23.535], [-1.28, 10.673, 24.534]]}}, {"contact_face": "(10-11)", "contact_strains_percent": [3.9, -6.5], "area_angstrom2": 69.0, "formula": "As36Ga16In16Si17Zr36", "electron_barrier_eV": -0.14, "hole_barrier_eV": 0.66, "interface_energy_J_per_m2": 0.13, "rough_electron_barriers_at_the_semiconductors_upper_and_lower_faces_from_the_field_in_its_middle_eV": [0.06, -0.34], "depth_of_the_deepest_atom_whose_bonding_differs_from_the_bulks_angstrom": 5.8, "k_mesh": [4, 4, 1], "largest_force_eV_per_angstrom": 0.091, "relaxation_settled": true, "thickest_mixed_layer_angstrom": 1.7, "contact_atoms": 53, "contact_atoms_over_3.6_angstrom_from_the_semiconductors": 31, "structure_from_the_learned_potential": {"lattice_angstrom": [[-8.308, 0.0, 0.0], [-4.154, -8.308, 0.0], [-2.776, 0.322, 39.327]], "species": ["Zr", "Zr", "Si", "Zr", "Si", "Zr", "Zr", "In", "Zr", "Zr", "As", "As", "As", "Zr", "As", "Zr", "In", "In", "As", "As", "As", "As", "In", "Ga", "Ga", "Ga", "Ga", "As", "As", "As", "As", "In", "In", "In", "In", "As", "As", "As", "As", "Ga", "Ga", "Ga", "Ga", "As", "As", "As", "As", "In", "In", "In", "In", "As", "As", "As", "As", "Ga", "Ga", "Ga", "Ga", "As", "As", "As", "As", "In", "In", "In", "In", "As", "As", "As", "As", "Ga", "Ga", "Ga", "Ga", "As", "Zr", "Zr", "As", "As", "As", "Zr", "Zr", "Zr", "Si", "Zr", "Si", "Zr", "Si", "Zr", "Zr", "Si", "Zr", "Zr", "Si", "Zr", "Si", "Zr", "Zr", "Si", "Zr", "Si", "Zr", "Zr", "Si", "Zr", "Zr", "Si", "Zr", "Zr", "Si", "Zr", "Si", "Zr", "Zr", "Si", "Zr", "Si", "Zr", "Zr", "Si"], "cartesian_positions_angstrom": [[-11.863, -7.871, -15.194], [-5.758, -3.602, -15.071], [-9.211, -7.026, -14.73], [-10.925, -5.018, -14.186], [-3.515, -2.375, -14.167], [-8.961, -2.516, -13.747], [-2.572, -0.089, -13.209], [-5.127, -5.863, -12.964], [-5.78, -0.957, -13.18], [-8.061, -5.504, -12.826], [-8.282, -0.102, -12.482], [-6.686, -3.302, -12.316], [-9.993, -4.218, -11.641], [-4.089, -3.194, -11.682], [-8.502, -7.738, -11.429], [-10.9, -6.665, -11.137], [-1.78, -1.6, -10.524], [-6.278, -1.293, -10.08], [-4.486, -6.279, -8.933], [-7.991, -6.191, -8.836], [-4.035, -2.175, -8.898], [-8.322, -2.043, -8.649], [-10.4, -6.259, -7.989], [-8.232, -4.162, -7.316], [-4.297, -4.156, -7.449], [-3.995, -0.039, -7.458], [-0.13, -0.001, -7.327], [-2.124, -4.175, -6.019], [-6.218, -4.128, -5.92], [-6.192, 0.013, -6.042], [-2.099, -0.017, -5.902], [-10.385, -6.231, -4.323], [-6.231, -6.231, -4.323], [-6.231, -2.077, -4.323], [-2.077, -2.077, -4.323], [-8.308, -6.231, -2.726], [-4.154, -6.231, -2.726], [-4.154, -2.077, -2.726], [-8.308, -2.077, -2.726], [-8.308, -4.154, -1.363], [-4.154, -4.154, -1.363], [-4.154, 0.0, -1.363], [0.0, 0.0, -1.363], [-2.077, -4.154, 0.0], [-6.231, -4.154, 0.0], [-6.231, 0.0, 0.0], [-2.077, 0.0, 0.0], [-10.385, -6.231, 1.597], [-6.231, -6.231, 1.597], [-6.231, -2.077, 1.597], [-2.077, -2.077, 1.597], [-8.308, -6.231, 3.195], [-4.154, -6.231, 3.195], [-4.154, -2.077, 3.195], [-8.308, -2.077, 3.195], [-8.308, -4.154, 4.557], [-4.154, -4.154, 4.557], [-4.154, 0.0, 4.557], [0.0, 0.0, 4.557], [-2.098, -4.116, 5.96], [-6.21, -4.097, 5.901], [-6.257, -0.116, 5.92], [-2.049, 0.018, 5.929], [-10.533, -6.313, 7.404], [-6.135, -6.155, 7.46], [-2.042, -2.004, 7.594], [-6.166, -2.141, 7.656], [-8.35, -6.335, 8.787], [-8.26, -2.089, 9.246], [-4.071, -2.037, 9.289], [-4.18, -6.197, 9.271], [-8.946, -4.333, 10.036], [-3.138, -4.153, 10.27], [-8.344, -8.142, 10.434], [-10.669, -7.773, 11.502], [-7.452, -5.107, 11.872], [-8.169, -1.857, 11.98], [-4.87, -6.47, 11.912], [-2.114, -0.493, 12.129], [-3.737, -4.259, 12.824], [-5.542, -1.386, 12.911], [-8.282, -7.447, 13.326], [-6.258, -3.71, 13.744], [-9.511, -4.63, 13.69], [-11.064, -6.991, 13.982], [-3.114, -2.1, 14.241], [-8.586, -2.326, 14.659], [-5.248, -7.964, 14.66], [-6.947, -5.942, 15.216], [-4.227, -5.142, 15.533], [-6.349, -1.0, 15.564], [-3.641, -0.193, 16.094], [-9.514, -6.323, 16.186], [-7.538, -3.879, 16.73], [-2.072, -3.769, 16.439], [-1.197, -1.276, 17.023], [-11.976, -7.453, 17.086], [-6.308, -6.702, 17.789], [-4.312, -2.654, 17.686], [-6.975, -1.886, 18.373], [-9.464, -8.016, 18.419], [-8.541, -5.508, 18.846], [-3.108, -5.481, 18.776], [-9.504, -2.987, 19.172], [-2.837, -0.794, 19.303], [-0.164, -0.029, 19.895], [-6.372, -4.284, 19.942], [-3.698, -3.524, 20.489], [-5.336, -1.336, 20.643], [-7.566, -7.139, 21.029], [-10.436, -7.118, 20.986], [-9.522, -4.609, 21.412], [-7.872, -2.423, 21.45], [-2.234, -1.693, 22.12], [-4.343, -5.895, 22.021], [-7.0, -5.17, 22.746], [-5.328, -3.032, 22.79], [-4.439, -0.518, 23.33], [-7.285, -0.45, 23.114], [-9.427, -6.271, 23.669], [-2.894, -4.126, 23.746]]}, "structure_relaxed_in_r2scan": {"lattice_angstrom": [[-8.308, 0.0, 0.0], [-4.154, -8.308, 0.0], [-2.792, 0.302, 39.339]], "species": ["Zr", "Zr", "Si", "Zr", "Si", "Zr", "Zr", "In", "Zr", "Zr", "As", "As", "As", "Zr", "As", "Zr", "In", "In", "As", "As", "As", "As", "In", "Ga", "Ga", "Ga", "Ga", "As", "As", "As", "As", "In", "In", "In", "In", "As", "As", "As", "As", "Ga", "Ga", "Ga", "Ga", "As", "As", "As", "As", "In", "In", "In", "In", "As", "As", "As", "As", "Ga", "Ga", "Ga", "Ga", "As", "As", "As", "As", "In", "In", "In", "In", "As", "As", "As", "As", "Ga", "Ga", "Ga", "Ga", "As", "Zr", "Zr", "As", "As", "As", "Zr", "Zr", "Zr", "Si", "Zr", "Si", "Zr", "Si", "Zr", "Zr", "Si", "Zr", "Zr", "Si", "Zr", "Si", "Zr", "Zr", "Si", "Zr", "Si", "Zr", "Zr", "Si", "Zr", "Zr", "Si", "Zr", "Zr", "Si", "Zr", "Si", "Zr", "Zr", "Si", "Zr", "Si", "Zr", "Zr", "Si"], "cartesian_positions_angstrom": [[-11.832, -7.835, -15.19], [-5.757, -3.624, -15.086], [-9.207, -7.015, -14.736], [-10.924, -4.988, -14.214], [-3.516, -2.391, -14.207], [-8.945, -2.517, -13.83], [-2.594, -0.108, -13.265], [-5.126, -5.925, -13.058], [-5.726, -1.011, -13.259], [-8.028, -5.487, -12.85], [-8.289, -0.253, -12.528], [-6.742, -3.245, -12.278], [-10.008, -4.249, -11.675], [-4.147, -3.31, -11.747], [-8.564, -7.754, -11.52], [-10.997, -6.714, -11.346], [-1.896, -1.63, -10.548], [-6.31, -1.178, -9.954], [-4.529, -6.225, -8.885], [-7.783, -6.152, -8.72], [-4.08, -2.158, -8.829], [-8.409, -2.083, -8.648], [-10.291, -6.591, -8.463], [-8.289, -4.211, -7.248], [-4.244, -4.193, -7.401], [-3.941, -0.023, -7.396], [-0.132, 0.004, -7.34], [-2.138, -4.158, -5.959], [-6.219, -4.122, -5.898], [-6.188, 0.017, -6.032], [-2.056, -0.012, -5.851], [-10.385, -6.231, -4.323], [-6.231, -6.231, -4.323], [-6.231, -2.077, -4.323], [-2.077, -2.077, -4.323], [-8.308, -6.231, -2.726], [-4.154, -6.231, -2.726], [-4.154, -2.077, -2.726], [-8.308, -2.077, -2.726], [-8.308, -4.154, -1.363], [-4.154, -4.154, -1.363], [-4.154, 0.0, -1.363], [0.0, 0.0, -1.363], [-2.077, -4.154, 0.0], [-6.231, -4.154, 0.0], [-6.231, 0.0, 0.0], [-2.077, 0.0, 0.0], [-10.385, -6.231, 1.597], [-6.231, -6.231, 1.597], [-6.231, -2.077, 1.597], [-2.077, -2.077, 1.597], [-8.308, -6.231, 3.195], [-4.154, -6.231, 3.195], [-4.154, -2.077, 3.195], [-8.308, -2.077, 3.195], [-8.308, -4.154, 4.557], [-4.154, -4.154, 4.557], [-4.154, 0.0, 4.557], [0.0, 0.0, 4.557], [-2.096, -4.116, 5.962], [-6.214, -4.078, 5.882], [-6.258, -0.107, 5.922], [-2.051, 0.036, 5.922], [-10.555, -6.313, 7.433], [-6.138, -6.124, 7.459], [-2.027, -1.986, 7.593], [-6.189, -2.142, 7.662], [-8.346, -6.284, 8.79], [-8.265, -2.057, 9.256], [-4.077, -2.008, 9.257], [-4.205, -6.179, 9.264], [-8.967, -4.302, 10.077], [-3.179, -4.108, 10.28], [-8.318, -8.109, 10.412], [-10.623, -7.741, 11.546], [-7.458, -5.115, 11.924], [-8.1, -1.803, 12.022], [-4.908, -6.434, 11.905], [-2.077, -0.511, 12.121], [-3.734, -4.245, 12.809], [-5.482, -1.412, 12.887], [-8.258, -7.469, 13.324], [-6.29, -3.668, 13.787], [-9.497, -4.671, 13.73], [-11.033, -7.038, 13.978], [-3.054, -2.117, 14.24], [-8.572, -2.332, 14.682], [-5.233, -7.981, 14.657], [-6.957, -5.954, 15.202], [-4.236, -5.166, 15.478], [-6.314, -1.029, 15.554], [-3.627, -0.18, 16.064], [-9.524, -6.353, 16.192], [-7.556, -3.908, 16.724], [-2.092, -3.775, 16.421], [-1.216, -1.288, 17.035], [-11.995, -7.474, 17.089], [-6.306, -6.728, 17.782], [-4.33, -2.673, 17.639], [-6.975, -1.902, 18.354], [-9.46, -8.056, 18.412], [-8.538, -5.548, 18.863], [-3.108, -5.467, 18.727], [-9.482, -3.013, 19.165], [-2.836, -0.837, 19.314], [-0.188, -0.044, 19.89], [-6.354, -4.302, 19.93], [-3.697, -3.526, 20.47], [-5.348, -1.343, 20.63], [-7.57, -7.187, 21.048], [-10.446, -7.118, 20.948], [-9.529, -4.607, 21.402], [-7.87, -2.442, 21.444], [-2.215, -1.715, 22.134], [-4.35, -5.908, 22.01], [-6.992, -5.182, 22.734], [-5.307, -3.046, 22.772], [-4.409, -0.548, 23.324], [-7.282, -0.457, 23.1], [-9.444, -6.303, 23.635], [-2.882, -4.181, 23.752]]}}], "notes_on_the_results": {"notes": ["in cells 1 and 2 the two interfaces together are rich in the semiconductor's anions, as the search could choose among a face's endings and add atoms; a real contact with fewer to draw on could have another barrier", "at electron barriers under 0.17 eV the Fermi level is inside r²SCAN's own conduction band, whose electrons may hold the barrier up", "in all of its cells the two crystals have mixed, so the interface isn't abrupt: the barrier there is that of the mixed layer found, and not of the contact's own crystal and face, and the interface energy includes the heat of that reaction, as far as this thin cell and short search let it go", "the search could add or remove atoms at the chemical potentials given, as if from a reservoir, and the interface energy includes what that gained; had the two crystals been their only source, with pure elements left over or the alloy's proportions shifted, the same cells would give 0.83 J/m², or less if those elements reacted in turn", "along (001) this ordered alloy is a stack of pure planes, and the search tried only three of each face's four endings, so which parent compound's layer meets the contact, and a surplus of up to a plane, may come from that limit or from only a slight preference", "the calculated gap is 0.2 to 0.4 eV narrower than the measured one"]}, "run_times": ["structure search with the learned potential PET-MAD, 2 runs (121 to 159 atoms): 419 to 784 s each on 16 vCPUs (AMD EPYC, Intel Xeon).", "r²SCAN relaxation in our DFT code, 2 runs (121 to 159 atoms): 235 to 240 s each on 16 vCPUs (AMD EPYC).", "r²SCAN single point in our DFT code (159 atoms): 513 s on 60 vCPUs (AMD EPYC).", "r²SCAN single point in our DFT code (121 atoms): 232 s on 16 vCPUs (Intel Xeon)."]}